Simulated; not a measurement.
{"series": "Loss of L from InCl3L as a neutral molecule, in the gas", "what_changes": "the ligand L", "about": "These values are gathered from the members' own records, and the series may have further members that aren't given here. A pair of members is compared in the methods that have both. The methods disagree on it if two put it in opposite orders, each by more than any stated margin, and it's otherwise too close to tell if one is within that margin. Signs are counted likewise. A percentage is null where the mean size is within the margin. Agreement between methods doesn't show that they're right.", "quantities": [{"quantity": "the reaction's enthalpy at 298 K, in kJ/mol", "methods_and_checks": ["Single points, in Gaussian bases, on PBE0-D3(BJ) structures, with shared vibrational and spin–orbit terms. CCSD(T) is in a triple-zeta basis, with MP2's correction to quadruple zeta. A member may never have been made. The check that follows covers only the members that are marked as within it. On 25 measured binding enthalpies of neutral ligands (mostly CO on transition metals, and amines and ethers on group 13), ωB97M-V is off by a mean of 13 kJ/mol (12%), and misses the marks that were set beforehand."], "members": [{"member": "InCl3(CO) (L = CO, carbonyl)", "note": "It's within the check.", "ωB97M-V": 31.6, "PBE0-D3(BJ)": 33.1, "r²SCAN-D4": 35.1, "ωB97M(2)": 34.1, "CCSD(T)": 31.5}, {"member": "InCl3(PH3) (L = PH3, phosphine)", "note": "It's within the check.", "ωB97M-V": 65.1, "PBE0-D3(BJ)": 70.9, "r²SCAN-D4": 69.5, "ωB97M(2)": 68.2, "CCSD(T)": 65.7}, {"member": "InCl3(PMe3) (L = PMe3, trimethylphosphine)", "note": "It's within the check.", "ωB97M-V": 139.7, "PBE0-D3(BJ)": 149.2, "r²SCAN-D4": 146.1, "ωB97M(2)": 142.4, "CCSD(T)": 139.0}, {"member": "InCl3(AsH3) (L = AsH3, arsine)", "note": "It's within the check.", "ωB97M-V": 54.1, "PBE0-D3(BJ)": 58.6, "r²SCAN-D4": 55.7, "ωB97M(2)": 58.1, "CCSD(T)": 54.3}, {"member": "InCl3(NH3) (L = NH3, ammine)", "note": "It's within the check.", "ωB97M-V": 120.6, "PBE0-D3(BJ)": 119.3, "r²SCAN-D4": 121.8, "ωB97M(2)": 122.1, "CCSD(T)": 119.5}, {"member": "InCl3(NH2Me) (L = NH2Me, methylamine)", "note": "It's within the check.", "ωB97M-V": 135.8, "PBE0-D3(BJ)": 133.4, "r²SCAN-D4": 136.2, "ωB97M(2)": 138.4, "CCSD(T)": 137.2}, {"member": "InCl3(NHMe2) (L = NHMe2, dimethylamine)", "note": "It's within the check.", "ωB97M-V": 145.6, "PBE0-D3(BJ)": 141.4, "r²SCAN-D4": 144.0, "ωB97M(2)": 149.1, "CCSD(T)": 149.1}, {"member": "InCl3(NMe3) (L = NMe3, trimethylamine)", "note": "It's within the check.", "ωB97M-V": 151.2, "PBE0-D3(BJ)": 144.6, "r²SCAN-D4": 147.2, "ωB97M(2)": 155.2, "CCSD(T)": 156.0}, {"member": "InCl3(py) (L = py, pyridine)", "note": "It's within the check.", "ωB97M-V": 135.9, "PBE0-D3(BJ)": 133.3, "r²SCAN-D4": 135.6, "ωB97M(2)": 140.0, "CCSD(T)": 138.4}, {"member": "InCl3(NCMe) (L = NCMe, acetonitrile)", "note": "It's within the check. ", "ωB97M-V": 87.7, "PBE0-D3(BJ)": 85.2, "r²SCAN-D4": 88.6, "ωB97M(2)": 89.8, "CCSD(T)": 87.5}, {"member": "InCl3(OH2) (L = OH2, aqua)", "note": "It's within the check.", "ωB97M-V": 79.6, "PBE0-D3(BJ)": 75.3, "r²SCAN-D4": 81.3, "ωB97M(2)": 79.3, "CCSD(T)": 76.6}, {"member": "InCl3(OMe2) (L = OMe2, dimethyl ether)", "note": "It's within the check.", "ωB97M-V": 100.0, "PBE0-D3(BJ)": 91.7, "r²SCAN-D4": 97.1, "ωB97M(2)": 102.1, "CCSD(T)": 102.0}, {"member": "InCl3(thf) (L = thf, tetrahydrofuran)", "note": "It's within the check.", "ωB97M-V": 112.5, "PBE0-D3(BJ)": 104.1, "r²SCAN-D4": 110.0, "ωB97M(2)": 114.7, "CCSD(T)": 114.2}], "agreement": {"margin": 4.0, "all methods": {"on_each_member's_sign": {"agree": 13, "disagree": 0}, "on_each_pair's_order": {"agree": 72, "disagree": 2, "too_close_to_tell": 4}}, "PBE0-D3(BJ) against ωB97M-V": {"on_each_member's_sign": {"agree": 13, "disagree": 0}, "on_each_pair's_order": {"agree": 72, "disagree": 2, "too_close_to_tell": 4}, "mean_difference": -1.48, "mean_absolute_difference_as_percent_of_the_mean_size": 4.6, "mean_absolute_difference_in_changes_between_members_as_percent_of_their_mean_size": 14.0}, "r²SCAN-D4 against ωB97M-V": {"on_each_member's_sign": {"agree": 13, "disagree": 0}, "on_each_pair's_order": {"agree": 72, "disagree": 0, "too_close_to_tell": 6}, "mean_difference": 0.677, "mean_absolute_difference_as_percent_of_the_mean_size": 2.3, "mean_absolute_difference_in_changes_between_members_as_percent_of_their_mean_size": 7.8}, "ωB97M(2) against ωB97M-V": {"on_each_member's_sign": {"agree": 13, "disagree": 0}, "on_each_pair's_order": {"agree": 75, "disagree": 0, "too_close_to_tell": 3}, "mean_difference": 2.62, "mean_absolute_difference_as_percent_of_the_mean_size": 2.6, "mean_absolute_difference_in_changes_between_members_as_percent_of_their_mean_size": 3.0}, "CCSD(T) against ωB97M-V": {"on_each_member's_sign": {"agree": 13, "disagree": 0}, "on_each_pair's_order": {"agree": 75, "disagree": 0, "too_close_to_tell": 3}, "mean_difference": 0.892, "mean_absolute_difference_as_percent_of_the_mean_size": 1.6, "mean_absolute_difference_in_changes_between_members_as_percent_of_their_mean_size": 5.3}}}, {"quantity": "the length of the bond that breaks, in Å", "methods_and_checks": ["Relaxed in PBE0-D3(BJ), in the DFT code. On 33 measured gas-phase bond lengths, PBE0-D3(BJ) is off by a mean of 0.009 Å (0.5%), and passes the marks that were set beforehand."], "members": [{"member": "InCl3(CO) (L = CO, carbonyl)", "PBE0-D3(BJ)": 2.579}, {"member": "InCl3(PH3) (L = PH3, phosphine)", "PBE0-D3(BJ)": 2.703}, {"member": "InCl3(PMe3) (L = PMe3, trimethylphosphine)", "PBE0-D3(BJ)": 2.584}, {"member": "InCl3(AsH3) (L = AsH3, arsine)", "PBE0-D3(BJ)": 2.798}, {"member": "InCl3(NH3) (L = NH3, ammine)", "PBE0-D3(BJ)": 2.284}, {"member": "InCl3(NH2Me) (L = NH2Me, methylamine)", "PBE0-D3(BJ)": 2.272}, {"member": "InCl3(NHMe2) (L = NHMe2, dimethylamine)", "PBE0-D3(BJ)": 2.271}, {"member": "InCl3(NMe3) (L = NMe3, trimethylamine)", "PBE0-D3(BJ)": 2.278}, {"member": "InCl3(py) (L = py, pyridine)", "PBE0-D3(BJ)": 2.254}, {"member": "InCl3(NCMe) (L = NCMe, acetonitrile)", "PBE0-D3(BJ)": 2.289}, {"member": "InCl3(OH2) (L = OH2, aqua)", "PBE0-D3(BJ)": 2.297}, {"member": "InCl3(OMe2) (L = OMe2, dimethyl ether)", "PBE0-D3(BJ)": 2.258}, {"member": "InCl3(thf) (L = thf, tetrahydrofuran)", "PBE0-D3(BJ)": 2.225}]}]}